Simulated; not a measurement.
{"formula": "AgPtInO4", "space_group": "Imma", "property": "spin–orbit splittings at the band edges", "method": {"name": "r²SCAN with spin–orbit coupling", "program": "dft", "known_error": "In our tests on 11 semiconductors with no atom heavier than tellurium, r²SCAN's split-off energies were typically 5% under the measured ones (in Carrier and Wei, arXiv:cond-mat/0403409), while its gaps are usually too narrow, and its spin splittings have had only one test against measurement (Sakano et al., arXiv:1205.3005)."}, "notes": ["The bands, and so the gap, were made self-consistent with spin–orbit coupling, with no atom moved.", "The crystal has an inversion, which with time reversal keeps every level twofold, so no band's spins are split.", "Coordinates of k are in the reciprocal axes of the conventional cell.", "The remaining notes are on the crystal's structure and ground state.", "r²SCAN puts Cu's and Ag's filled d levels too high, so such a compound's gap is typically 0.8 to 1.5 eV too narrow, and can close."], "structure": {"cell": {"a": 6.289, "b": 6.556, "c": 9.162}, "sites": [["Ag", "4e", 0, 0.25, 0.6328], ["Pt", "4c", 0.25, 0.25, 0.25], ["In", "4a", 0, 0, 0], ["O", "8h", 0, 0.0522, 0.24], ["O", "8i", 0.2231, 0.25, 0.0285]], "relaxed_in": "r²SCAN", "starting_structure": "a calculated one from the Alexandria database"}, "values": {"r²SCAN_gap_without_the_coupling_eV": 0.87, "r²SCAN_gap_with_the_coupling_eV": 0.95, "valence_top_at": "near k = (0, 0, 0.42)", "conduction_bottom_at": "zone-boundary point k = (0, 0, 1)", "valence_spin_splitting_meV": 0, "valence_spin_splitting_coefficient_α_eV_Å": 0, "conduction_spin_splitting_meV": 0, "conduction_spin_splitting_coefficient_α_eV_Å": 0}, "ground_state": {"method": "r²SCAN", "program": "dft", "energy_above_hull_meV_per_atom": 103, "magnetic_order": "none"}, "notes_on_the_results": {"notes": ["Without the coupling, neither edge is a threefold level that lies clear of the other bands, so no split-off energy is given."]}, "run_times": {"this_property": ["r²SCAN+SOC single point with band energies (14 atoms, 72 k-points, with a search for the band edges over many further k-points): 12 s on 16 vCPUs (AMD EPYC)."]}}